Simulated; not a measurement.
{"formula": "Cr2Rh6Ir", "space_group": "C2/m", "property": "electric field gradients and quadrupole couplings", "method": {"name": "r²SCAN", "program": "dft", "known_error": "These runs use the DFT code's usual PAW data, as the ground state did."}, "notes": ["The gradients are for atoms at rest. Vzz is the tensor's principal value of largest size. A coupling is the size of eQVzz/h, for the isotope's tabulated quadrupole moment Q (Stone, IAEA, INDC(NDS)-0833, 2021). A site's number counts its element's sites in the structure's order.", "Spin–orbit coupling is left out, which can move the gradients at and beside Ir. In our tests it moved some heavy elements' by next to nothing, and Bi's in Bi₂Se₃ by over half.", "The gradients are those of the magnetic state, whose order, uneven filling of the orbitals or slight distortion can give a site a gradient or an asymmetry that the structure's symmetry forbids. Where it makes a site's atoms differ, the largest is given. An NQR line leaves out the hyperfine field of that order, which would split it.", "The remaining notes are on the crystal's structure and ground state.", "r²SCAN puts the magnetic metals Cr, Fe and Co too low in energy beside many of their compounds, so one that has been made can seem unstable, most of all where that element is among its competing phases.", "r²SCAN can give a metal moments that are too large, or that the real one lacks, and can choose the wrong order."], "caution": "Some of these results are doubtful; see the notes after them.", "values": {"sites": {"Cr": {"Vzz_1e21_V_per_m2": -0.75, "asymmetry": 0.74, "isotope": "53Cr", "quadrupole_coupling_size_MHz": 2.72, "highest_NQR_line_MHz": 1.48}, "Rh1": {"Vzz_1e21_V_per_m2": -0.65, "asymmetry": 0.48}, "Rh2": {"Vzz_1e21_V_per_m2": -0.98, "asymmetry": 0.83}, "Rh3": {"Vzz_1e21_V_per_m2": -1.2, "asymmetry": 0.53}, "Ir": {"Vzz_1e21_V_per_m2": -7.2, "asymmetry": 0.16, "Vzz_axis": "at 78° to its shortest bond (to Cr)", "isotope": "191Ir", "quadrupole_coupling_size_MHz": 142, "highest_NQR_line_MHz": 71.3}}}, "structure": {"cell": {"a": 11.433, "b": 3.771, "c": 6.03, "beta": 108.53}, "sites": [["Cr", "4i", 0.4431, 0, 0.6754], ["Rh", "4i", 0.1092, 0, 0.6642], ["Rh", "4i", 0.2204, 0, 0.3339], ["Rh", "4i", 0.3351, 0, 0.9995], ["Ir", "2a", 0, 0, 0]], "relaxed_in": "r²SCAN", "starting_structure": "a calculated one from the Alexandria database"}, "ground_state": {"method": "r²SCAN", "program": "dft", "energy_above_hull_meV_per_atom": 46, "magnetic_order": "ferromagnetic", "kind_of_order_is_decided_in_this_method": false}, "notes_on_the_results": {"notes": ["By Löwdin's projections in the DFT code, Ir's d orbitals hold 7.87 electrons, and dxy + dx²−y² − (dxz + dyz)/2 − dz² is +0.05, with z along the axis of Vzz. These counts move charge from anions to cations, so they compare only between sites with like neighbours, and to about 0.03 electron. A positive imbalance makes Vzz more positive, but uneven p orbitals, which aren't counted, often outweigh it.", "The gradient at Ir is less sure than the known error says.", "At Cr, Rh1, Rh2 and Rh3, a coarser mesh of k-points may change the gradient by up to a quarter, or by 0.04 × 10²¹ V/m² where it is small.", "Where the asymmetry is near 1, Vzz's sign and axis say little.", "The remaining notes are on the crystal's structure and ground state.", "The magnetic order is undecided, since the lowest states are too close to rank with confidence."]}, "run_times": {"this_property": ["r²SCAN single point with electric field gradients (9 atoms, 3,402 k-points, spin-polarised): 2.0 min on 16 vCPUs (Intel Xeon).", "r²SCAN single point with electric field gradients on a coarser k-mesh as a check (9 atoms, 1,617 k-points, spin-polarised): 64 s on 16 vCPUs (Intel Xeon).", "r²SCAN single point (9 atoms, 864 k-points, spin-polarised): 73 s on 16 vCPUs (AMD EPYC).", "Together these used 69 vCPU-minutes."]}}